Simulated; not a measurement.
{"formula": "Pt2Si3", "space_group": "P6_3/mmc", "property": "Seebeck coefficient against doping and temperature", "of": {"carriers": "electrons"}, "method": {"name": "Boltzmann equation at a constant relaxation time, on r²SCAN's bands with spin–orbit coupling", "program": "The DFT code and BoltzTraP2 26.3.1", "known_error": "In our tests on six undoped semimetals at 300 K, it had the wrong sign in four, and missed the measured coefficients by 9 to 177 μV/K. In later tests with the DFT code on ScAs and WSi₂, whose bands overlap by over 1 eV, it had the right signs, and missed their small coefficients by up to 7 μV/K. Our only test on a doped crystal whose bands overlap by over 0.1 eV in r²SCAN was Cu₃SbSe₄, which is really a semiconductor, and there it missed measured coefficients by up to 340 μV/K."}, "notes": ["Each mass is that of one parabolic band with as many electrons and the same conductivity or Seebeck coefficient. Those are of the electrons alone, and count the undoped crystal's own among them.", "The values without an axis are for grains of all orientations side by side.", "While one sign of carrier conducts, the coefficient depends on how the relaxation time changes with energy, and not on its length. The second set of values has scattering in proportion to the density of states, which in doped crystals missed measurements by more, nearly always falling short, and sometimes had the wrong sign. Among undoped semimetals it had the measured sign in CoSi, NbP, NbAs, TaAs and ScAs, but on r²SCAN's bands not in Fe₂VAl.", "Doping only moves the Fermi level in the static crystal's bands, which is crude at 10²¹ per cm³. Phonon drag and polarons are left out, and whether the crystal can be so doped or so heated isn't calculated."], "caution": "Some of these results are doubtful; see the notes after them.", "structure": {"cell": {"a": 3.91, "c": 12.011}, "sites": [["Pt", "4f", "1/3", "2/3", 0.1369], ["Si", "2b", 0, 0, 0.25], ["Si", "4f", "1/3", "2/3", 0.5648]], "relaxed_in": "r²SCAN", "starting_structure": "a calculated one from the Materials Project"}, "values": {"seebeck_coefficient_microvolt_per_K": null}, "ground_state": {"method": "r²SCAN", "program": "dft", "energy_above_hull_meV_per_atom": 17, "magnetic_order": "none"}, "notes_on_the_results": {"notes": ["The interpolation puts a band edge 62 meV beyond every calculated level, which is more than our check allows. So the figures are only a guide, and aren't counted as this crystal's values.", "The undoped crystal's own electrons and holes change the coefficient by 10 μV/K or more up to 10²¹ per cm³ at 300 K, up to 10²¹ at 600 K and up to 10²¹ at 900 K, and the second set's often at heavier doping and lower temperature too. Those values, of which some even have their sign reversed, hang on the overlap, and on giving electrons and holes the same relaxation time.", "The bands have an overlap of 3.26 eV, against an overlap of 3.56 eV without spin–orbit coupling. A narrow gap or an overlap can change much with the method, and these results with it.", "Within 0.3 eV of their bottom, the conduction bands have minima at K (2 valleys) and at K (2 valleys, 0.24 eV higher). Valleys with a barrier of under 15 meV between them count as one.", "BoltzTraP2 interpolated the bands from 672 k-points that symmetry leaves distinct, and misses further points in and around the overlap by about 11 meV.", "If the real crystal has a gap, even HSE06 may leave it too narrow or closed, since the structure was relaxed without one, which can move the bonds that set it.", "The undoped values hang on the overlap, and the coefficient above all on the assumption that electrons and holes have the same relaxation time.", "No doping that was calculated gives the coefficient the carriers' own sign, so they have no power factor."]}, "run_times": {"this_property": ["r²SCAN+SOC single point with band energies, 4 runs (10 atoms, 484 k-points): from 10 s (bands at 28 k-points) to 40 s (bands at 184 k-points) on 16 vCPUs, summing to 1.9 min.", "BoltzTraP2, band interpolation and Boltzmann transport (10 atoms, 12 bands, 672 irreducible k-points): 24 s on 4 vCPUs (Intel Xeon).", "BoltzTraP2, band interpolation and search for valleys (10 atoms, 12 bands, 672 irreducible k-points): 18 s on 4 vCPUs (Intel Xeon).", "Together these used 33 vCPU-minutes."]}}